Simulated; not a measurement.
{"formula": "GdAl2Si2", "space_group": "P-3m1", "property": "surface energy and work function", "of": {"face": "(1 0 -1 1)", "termination": "Al, with Si at 0.76 Å beneath it as cut"}, "method": {"name": "r²SCAN on a slab", "program": "dft", "known_error": "In our r²SCAN tests on four faces of Fe and Ni, work functions were 0.25 to 1.0 eV too low, and Fe's mean surface energy matched measurement; other magnets' are untested."}, "notes": ["The slab was started in the crystal's magnetic order, and no other was tried at the face.", "The surface stress is rough: in our test on one face of a metal, it went from 0.8 to 1.9 N/m with the mesh and the thickness.", "The moments are sizes, for each element's outermost atoms, however deep those lie. Each is within a sphere whose radius is about 0.4 of its atom's shortest bond, so a change in that bond at the face changes the value by that alone.", "The cut breaks 12.6 Gd–Al (3.40 Å), 6.3 Al–Si (2.50 Å) and 6.3 Gd–Si (2.99 Å) bonds per nm², besides 3.1 Al–Al (3.06 Å) contacts, for the two new faces together.", "The slab is bare and stoichiometric. A learned potential (PET-OMat, with Tb for Gd) chose its cut and starting positions, from which r²SCAN relaxed it. A reconstruction may have been missed, and no other thickness was tried.", "The remaining notes are on the crystal's structure and ground state.", "r²SCAN can choose the wrong magnetic order in a metal."], "caution": "The crystal's structure or ground state is in some doubt; see the notes after the results.", "structure": {"cell": {"a": 4.185, "c": 6.676}, "sites": [["Gd", "1a", 0, 0, 0], ["Al", "2d", "1/3", "2/3", 0.359], ["Si", "2d", "1/3", "2/3", 0.737]], "relaxed_in": "r²SCAN", "starting_structure": "a measured one from the Crystallography Open Database", "slab": {"atoms": 20, "thickness_A": 12.7, "surface_cell": {"a": 4.18, "b": 7.88, "gamma": 74.6}}}, "values": {"surface_energy_J_per_m2": 0.85, "work_function_eV": 3.48, "tensile_surface_stress_averaged_over_directions_N_per_m": 0.1, "outer_atoms_move_out_from_slab_middle_A": {"Al": -0.44}, "moment_within_spheres_of_topmost_atoms_μB": {"Gd": 7.08}, "their_moment_within_spheres_in_the_crystal_μB": {"Gd": 7.1}}, "ground_state": {"method": "r²SCAN", "program": "dft", "energy_above_hull_meV_per_atom": 0, "magnetic_order": "ferromagnetic", "kind_of_order_is_decided_in_this_method": false}, "notes_on_the_results": {"notes": ["The remaining notes are on the crystal's structure and ground state.", "The magnetic order is undecided, since the lowest states are too close to rank with confidence."]}, "run_times": {"this_property": ["The learned potential PET-OMat, first guess at the structure, which DFT may not use (5 atoms): 10 s on 4 vCPUs (AMD EPYC).", "The learned potential PET-OMat, screening and relaxations of candidate slabs, 3 runs (at most 96 atoms): from 21 s (1 face) to 1.8 min (12 faces) on 16 vCPUs (AMD EPYC), summing to 2.7 min.", "r²SCAN relaxation in a fixed cell (20 atoms, 45 k-points, spin-polarised, cell with vacuum, 5 steps): 5 s on one H100 GPU.", "r²SCAN relaxation in a fixed cell (10 atoms, 81 k-points, spin-polarised, cell with vacuum, 5 steps): 24 s on 4 vCPUs (AMD EPYC 9R45).", "r²SCAN relaxation in a fixed cell, 2 runs (spin-polarised, cell with vacuum): 53 s (15 atoms, 54 k-points, 6 steps) and 1.7 min (30 atoms, 25 k-points, 5 steps) on 16 vCPUs.", "r²SCAN single point, 4 runs (spin-polarised): from 22 s (10 atoms, 169 k-points, cell with vacuum) to 2.3 min (20 atoms, 91 k-points, cell with vacuum) on 4 vCPUs, summing to 4.6 min.", "r²SCAN single point, 4 runs (spin-polarised): from 18 s (5 atoms, 2,106 k-points) to 47 s (30 atoms, 49 k-points, cell with vacuum) on 16 vCPUs, summing to 2.6 min.", "Together these used 2.4 vCPU-hours and 5 s of an H100.", "These runs were for 4 cuts of its faces together."]}}